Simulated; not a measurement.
{"formula": "CeU4O10", "space_group": "R-3m", "property": "relaxed structure and formation energy", "method": {"name": "r²SCAN+U (U = 1 eV on Ce and 1 eV on uranium)", "program": "dft", "known_error": "On oxides and halides of Ce and uranium in our tests, it missed measured formation enthalpies by 0.04 eV per atom on average. Its competing phases and elements may have used any of our builds. Put on one zero, their energies agreed within 0.13 meV per atom in nine of ten, but about one magnetic run in fifty ended in another state."}, "notes": ["A learned potential took the relaxation's first steps, and DFT finished it. No distortion of lower symmetry was looked for, except any that an order of spins or orbitals brings, so the crystal may be unstable against one.", "The values with spin–orbit coupling rest on a further run, with no atom moved and the spins started along c. All the others leave it out.", "The hull is built from a list of measured and predicted phases of these elements, in the same method. Most of those were relaxed by a learned potential and then loosely by DFT, which in a few left the potential's cell as it was.", "The energies of the metals with a U, and of O₂, F₂ and Cl₂, each have a shift that is fitted to measured formation enthalpies.", "The states at the Fermi level are averaged over about 0.1 eV.", "A label such as U1 counts that element's sites, in the structure's order.", "The formation energy is relative to Ce's fitted energy, uranium's fitted energy and O₂'s fitted energy.", "The relaxed crystal is itself among the listed phases, one from the Materials Project.", "The moments on uranium are the spins alone, without the orbital moment, which opposes the spin and is usually as large or larger. The real moments on uranium, and their order, may be quite different, or they may vanish.", "Uranium has no stable isotope, so this crystal is radioactive.", "The formation energy isn't corrected for spin–orbit coupling.", "r²SCAN+U can choose the wrong magnetic order, or give one to a crystal that really has none."], "caution": "Some of these results are doubtful; see the notes after them.", "values": {"formation_energy_eV_per_atom": -3.71, "energy_above_hull_meV_per_atom": 13, "band_gap_eV": 0.0, "states_at_fermi_level_per_eV_per_atom": 0.43, "unenhanced_sommerfeld_coefficient_mJ_per_K2_per_mol_of_atoms": 1.02, "density_g_per_cm3": 10.14, "volume_Å3_per_atom": 13.67, "magnetic_order": "ferromagnetic", "kind_of_order_is_decided_in_this_method": false, "net_moment_μB_per_formula_unit": 8.0, "band_gap_with_spin_orbit_eV": 0.0, "states_at_fermi_level_with_spin_orbit_per_eV_per_atom": 0.44, "dimensions_of_bonding": 3, "is_polar": false, "nearest_neighbours_Å": {"U–O": 2.23, "Ce–O": 2.42}, "neighbours": {"Ce": "8 O (6 at 2.42 and 2 at 2.46 Å) [CeO₈ cube]", "U1 and U2": "8 O at 2.23 to 2.40 Å [UO₈ cube]", "O1": "3 U at 2.35 Å and 1 Ce at 2.46 Å", "O2, O3 and O5": "4 U at 2.29 to 2.40 Å", "O4": "1 U at 2.23 Å and 3 Ce at 2.42 Å"}, "shortest_distances_of_other_pairs_Å": {"U–U": 3.84, "Ce–U": 3.84, "Ce–Ce": 3.9}, "lowest_mixture_of_other_formulas": [{"formula": "UO2", "space_group": "Cmce", "share_of_atoms": 0.6, "formation_energy_eV_per_atom": -3.696, "structure_is_from": "our own calculations"}, {"formula": "CeUO4", "space_group": "R-3m", "share_of_atoms": 0.4, "formation_energy_eV_per_atom": -3.764, "structure_is_from": "the Materials Project"}], "energy_above_that_mixture_meV_per_atom": 13}, "structure": {"cell": {"a": 3.901, "c": 46.688}, "sites": [["Ce", "3a", 0, 0, 0], ["U", "6c", 0, 0, 0.2], ["U", "6c", 0, 0, 0.4001], ["O", "6c", 0, 0, 0.0526], ["O", "6c", 0, 0, 0.1503], ["O", "6c", 0, 0, 0.2491], ["O", "6c", 0, 0, 0.3524], ["O", "6c", 0, 0, 0.4501]], "relaxed_in": "r²SCAN+U (U = 1 eV on Ce and 1 eV on uranium)", "before_relaxation": {"source": "a calculated one from the Alexandria database", "space_group": "R-3m", "cell": {"a": 3.844, "c": 46.996}, "sites": [["Ce", "3a", 0, 0, 0], ["U", "6c", 0, 0, 0.1999], ["U", "6c", 0, 0, 0.4002], ["O", "6c", 0, 0, 0.0527], ["O", "6c", 0, 0, 0.1501], ["O", "6c", 0, 0, 0.2491], ["O", "6c", 0, 0, 0.3524], ["O", "6c", 0, 0, 0.4504]]}}, "notes_on_the_results": {"notes": ["Through its 8 O, Ce shares edges with 6 Ce and 6 U. Through its 8 O, U1 shares edges with 12 U. Through its 8 O, U2 shares edges with 3 Ce and 9 U.", "Another structure of this formula, one built by analogy with a form of CeTh₄O₁₀, in space group C2, lies 4 meV per atom below the crystal, which counts as a tie, and has nearly the same volume.", "The magnetic order is undecided, since the lowest states are too close to rank with confidence.", "An order of the f orbitals strains the crystal by up to 0.2% and shifts atoms by up to 0.04 Å, which is averaged out in the structure that is given. Before that averaging, U1 has 8 O at 2.29 to 2.41 Å; U2 has 8 O at 2.23 to 2.40 Å.", "Occupations of the f shells' natural orbitals, out of 1 for each spin, with U = 1 eV on Ce and 1 eV on uranium: Ce, majority 0.63, 0.08, 0.03 × 2, 0.02 × 3 and minority 0.07, 0.02 × 6; U1, majority 0.98, 0.95, 0.15, 0.09, 0.06 × 2, 0.05 and minority 0.13, 0.06, 0.05 × 2, 0.04 × 2, 0.03; U2, majority 0.98, 0.79, 0.17, 0.10, 0.09, 0.06, 0.05 and minority 0.14, 0.07, 0.06 × 2, 0.05, 0.04, 0.03. These 5f orbitals are found without spin–orbit coupling, which would mix them, so the real states are combinations of them.", "The electrons with a U may settle in several states, and this is the lowest that a search found in this cell. The orbitals with a U have less symmetry than the starting structure, and the atoms were free to follow. The moment on Ce is the spin alone, without the orbital moment, which opposes the spin and is usually larger.", "Its Fermi level lies about 0.6 eV below a gap of about 0.4 eV, with 1 hole between them for every 15 atoms.", "The crystal comes out as a metal with its U, which suits insulators: a U favours moments, and an order of charges or orbitals that would open a gap can be missed."]}, "run_times": {"relaxation_and_ground_state": ["The learned potential PET-OMat, first guess at the structure, which DFT may not use (15 atoms): 10 s on 4 vCPUs (Intel Xeon).", "r²SCAN+U single point, 7 runs (15 atoms, spin-polarised): from 77 s (30 k-points, light settings) to 17 min (64 k-points) on 4 vCPUs (Intel Xeon), summing to 48 min.", "r²SCAN+U single point, 23 runs: from 49 s (15 atoms, 96 k-points, spin-polarised, light settings) to 39 min (30 atoms, 48 k-points, spin-polarised, light settings) on 16 vCPUs, summing to 2.7 h.", "r²SCAN+U single point (60 atoms, 32 k-points, spin-polarised, light settings): 2.6 h on 32 vCPUs (Intel Xeon).", "r²SCAN+U search for the lowest filling of the orbitals, 3 runs (15 atoms, spin-polarised, light settings): from 6.3 min (15 k-points) to 9.9 min (16 k-points) on 4 vCPUs (Intel Xeon), summing to 23 min.", "r²SCAN+U relaxation, 3 runs (15 atoms, 200 k-points, spin-polarised): from 19 min (12 steps) to 21 min (13 steps) on 16 vCPUs (AMD EPYC), summing to 61 min.", "r²SCAN+U relaxation, 8 runs (spin-polarised): from 51 min (30 atoms, 100 k-points, 12 steps) to 2.6 h (30 atoms, 100 k-points, 13 steps) on 32 vCPUs (Intel Xeon), summing to 16 h.", "r²SCAN+U single point, with its SCF unconverged, 2 runs (15 atoms): 7.3 min (48 k-points, spin-polarised) and 28 min (96 k-points, light settings) on 4 vCPUs (Intel Xeon).", "r²SCAN+U single point, with its SCF unconverged, 4 runs (spin-polarised): from 41 min (30 atoms, 384 k-points) to 2.7 h (60 atoms, 192 k-points) on 32 vCPUs, summing to 5.4 h.", "r²SCAN+U relaxation, with its SCF unconverged, 8 runs (spin-polarised): from 12 min (30 atoms, 100 k-points) to 66 min (30 atoms, 384 k-points, 5 steps) on 16 vCPUs, summing to 4.4 h.", "r²SCAN+U relaxation, with its SCF unconverged, 3 runs (spin-polarised): from 24 min to 57 min (both of those: 60 atoms, 56 k-points) on 32 vCPUs (Intel Xeon), summing to 1.8 h.", "r²SCAN+U relaxation, unfinished (30 atoms, 96 k-points, spin-polarised): 5.0 h on 32 vCPUs (Intel Xeon).", "r²SCAN+U relaxation, out of memory (60 atoms, 56 k-points, spin-polarised): 6 s on 32 vCPUs (AMD EPYC).", "r²SCAN+U single point, out of memory, 2 runs (spin-polarised): 5 s (60 atoms, 192 k-points) and 6 s (30 atoms, 384 k-points) on 32 vCPUs (Intel Xeon).", "r²SCAN+U single point with band energies, 3 runs (15 atoms, 768 k-points, spin-polarised): from 12 min (bands at 30 k-points) to 18 min (bands at 327 k-points) on 16 vCPUs (Intel Xeon), summing to 43 min.", "r²SCAN+U single point with density of states (15 atoms, 120 k-points, 960-point k-mesh for the density of states, spin-polarised): 5.0 min on 16 vCPUs (Intel Xeon).", "r²SCAN+U+SOC single point with density of states (15 atoms, 120 k-points, 960-point k-mesh for the density of states): 16 min on 16 vCPUs (AMD EPYC).", "Together these used 1145 vCPU-hours."]}}